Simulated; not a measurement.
{"formula": "Cu2MgSiSe2S2", "space_group": "Fmm2", "property": "spontaneous polarisation and its reversal", "method": {"name": "r²SCAN, with a search for a non-polar structure from which the Berry phase could be followed, at 0 K", "program": "The DFT code, with our own scripts for that search", "known_error": "The error of these figures isn't known, since our tests against measurement counted no such run."}, "notes": ["Of four far references that were found, DFT was given only the one that a learned potential, PET-OMat, chose after relaxing each itself. No value here is the potential's.", "References were sought only in the crystal's primitive cell. An antipolar order that needs a larger cell wasn't tried, and could lie far lower, even below the crystal.", "The search can miss a real ferroelectric, as in our tests it did NaNO₂, which reverses by turning its groups.", "The remaining notes are on the crystal's structure and ground state.", "r²SCAN puts Cu's and Ag's filled d levels too high, so such a compound's gap is typically 0.6 to 1.1 eV too narrow, and can close."], "caution": "Some of these results are doubtful; see the notes after them.", "structure": {"cell": {"a": 7.811, "b": 7.832, "c": 10.548}, "sites": [["Cu", "8b", 0.25, 0.25, 0], ["Mg", "4a", 0, 0, 0.2234], ["Si", "4a", 0, 0, 0.7328], ["Se", "8c", 0, 0.2318, 0.864], ["S", "8d", 0.2214, 0, 0.6101]], "relaxed_in": "r²SCAN", "starting_structure": "a calculated one from the Open Quantum Materials Database"}, "values": {"spontaneous_polarisation_μC_per_cm2": null, "switching_barrier_upper_bound_meV_per_atom": null, "polar_well_depth_upper_bound_meV_per_atom": null, "ideal_switching_field_upper_bound_MV_per_cm": null}, "ground_state": {"method": "r²SCAN", "program": "dft", "energy_above_hull_meV_per_atom": 25, "magnetic_order": "none"}, "notes_on_the_results": {"notes": ["This run failed a check, so its figures are only in these notes, as calculated, and aren't given as values. The non-polar structure that was found is so distant that, without a firm path to it, it says little of the polar well.", "No polarisation or barrier is given. The reference is a non-polar structure halfway to the reversed crystal, but it has no gap, or one under 0.15 eV, in r²SCAN (whose gaps are usually too narrow). Each atom is taken straight to a nearby place of its kind in the reversed copy, so routes on which a group turns far, and most on which layers slide, aren't tried.", "Relaxed with its symmetry held, the reference has space group C2/m, and came out 476 meV per atom above the crystal.", "With its own axes and origin, it has a = 7.321 Å, b = 7.619 Å, c = 6.696 Å and beta = 116.39°, with Cu at 4e (0.25, 0.25, 0), Mg at 2c (0, 0, 0.5), Si at 2d (0, 0.5, 0.5), Se at 4f (0.25, 0.25, 0.5) and S at 4i (0.3648, 0, 0.1289).", "The reference lies so high that it says little of how firmly the crystal is polar, and no depth is given for the polar well.", "The search found only far references, which take a large shear, or a shift of over 1.2 Å for some atom or 0.56 Å as a root mean square. A real crystal may well not switch by so long a route."]}, "run_times": {"this_property": ["The learned potential PET-OMat, screening of polarisation-switching paths (8 atoms, 4 paths): 11 s on 4 vCPUs (AMD EPYC).", "r²SCAN relaxation (8 atoms, 60 k-points, 14 steps): 41 s on 4 vCPUs (AMD EPYC).", "r²SCAN relaxation (8 atoms, 245 k-points, 8 steps): 20 s on 16 vCPUs (AMD EPYC).", "r²SCAN single point (8 atoms, 600 k-points): 12 s on 16 vCPUs (AMD EPYC).", "Together these used 12 vCPU-minutes."]}}